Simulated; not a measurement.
{"formula": "ScAuIn2", "space_group": "I4/mmm", "property": "optical response and colour of a metal", "method": {"name": "r²SCAN", "program": "dft", "known_error": "In our tests on 21 metals, its reflectance near 633 nm missed the measured one by 4 percentage points in the median, but by 19 to 28 in copper, TiN and AuAl₂, and in an earlier test by 38 in VN."}, "notes": ["The spectrum is that of independent particles, without local fields or spin–orbit coupling. The free electrons' damping isn't calculated, but taken as 0.1 eV. The transitions between bands are smeared by 0.1 eV, and their lifetimes, which would smooth peaks and dips, are left out.", "A reflectance is a flat surface's at normal incidence, and the colour is that of its mirror reflection in daylight. They and ε are means over polarisations. The film is free-standing and has that mean ε, and the sunlight is AM1.5G. The sphere is far smaller than the wavelength, and a value for a range is a mean over photon energy.", "r²SCAN puts the filled d bands of Au too high, so any transitions from them begin too low, in a true metal by some tenths of an eV.", "The lowest plasmon is taken as the first energy at which ε₁ rises through zero with an ε₂ under 2, or under 5 if that zero is sharp. The strongest peak of energy loss can lie far higher. Over 8 eV ε₁ often grazes zero, so the plasmon can be many eV wide, and another zero could have counted. Its energy hasn't been tested against measurement."], "structure": {"cell": {"a": 4.563, "c": 16.142}, "sites": [["Sc", "4e", 0, 0, 0.1331], ["Au", "4d", 0, 0.5, 0.25], ["In", "4c", 0, 0.5, 0], ["In", "4e", 0, 0, 0.3576]], "relaxed_in": "r²SCAN", "starting_structure": "a calculated one from the Alexandria database"}, "values": {"unscreened_plasma_energy_of_free_electrons_eV": 4.71, "least_unscreened_plasma_energy_over_polarisations_eV": 3.57, "polarisation_of_plasmon_and_onset": "across c", "lowest_plasmon_eV": 11.63, "interband_onset_eV": null, "reflectance_percent": {"450 nm": 58, "550 nm": 65, "633 nm": 69, "650 nm": 69}, "permittivity_at_633_nm": {"ε1": -14, "ε2": 25}, "interband_ε2": {"0.5 eV": 60, "0.75 eV": 66, "1 eV": 56, "1.25 eV": 45, "1.5 eV": 41, "2 eV": 23, "3 eV": 12, "5 eV": 6.5}, "plasmonic_quality_−ε1/ε2_at_633_nm": 0.56, "colour_CIELAB": {"L*": 85, "a*": 0, "b*": 7, "C*": 7}, "sunlight_absorbed_by_an_opaque_piece_percent": 33, "daylight_through_a_10_nm_film_percent": 21, "width_of_hyperbolic_range_eV": 0.0, "absorption_of_a_small_sphere_in_water_um2_per_um3": {"400 to 700 nm": 16, "700 to 1350 nm": 3.3}, "mean_interband_ε2_from_800_to_2500_nm": 54}, "ground_state": {"method": "r²SCAN", "program": "dft", "energy_above_hull_meV_per_atom": 41, "magnetic_order": "none"}, "notes_on_the_results": {"notes": ["The free electrons' plasma energy is 4.71 eV (5.2 across c and 3.6 along c). The plasmon is given for light polarised across c, where the crystal conducts best. With the transitions between bands, the lowest plasmon lies at 11.63 eV, where that polarisation's ε₁ rises through zero and ε₂, with the free electrons' part, is 0.66.", "Up to 8 eV, the mean ε₂ of the transitions between bands has a local peak of 66 at 0.8 eV. For light polarised across c, the ε₂ of the transitions between bands is already over 1 at 0.3 eV, the lowest energy that is looked at, so no onset is given. A clear window, in which it stays under 1 just above the plasmon, is looked for only where the plasmon lies under 5 eV.", "At 633 nm, depending on the polarisation, it reflects 70% across c and 68% along c, a contrast of 2 points.", "The absorption of a small sphere of it in water has no strong, clear peak between 0.5 and 5 eV, but rises to 75 μm² per μm³ by 5 eV. The sphere's plasmon needs ε₁ near −3.5 and a small ε₂.", "From 0.34 eV to 0.88 eV, ε₁ is negative for one polarisation and positive for another. But to count as hyperbolic it has to be larger in size than ε₂ in both, and no such range is 0.05 eV wide. Within that stretch it comes nearest at 0.61 eV, where ε is −24 + 61i across c and 25 + 99i along c."]}, "run_times": {"this_property": ["r²SCAN single point with independent-particle optics (8 atoms, 400 k-points, 200-point k-mesh for the optics, 117 bands, k·p interpolation between the k-points): 55 s on 4 vCPUs (AMD EPYC)."]}}